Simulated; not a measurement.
{"formula": "Ca5Si2O8(SO4)", "space_group": "Pnma", "property": "lattice thermal conductivity", "of": {"temperature_K": 600}, "method": {"name": "the phonons' Boltzmann equation with three-phonon, four-phonon and isotope scattering, and wave-like tunnelling between branches, on forces from r²SCAN", "program": "The DFT code, phono3py 4.13 and FourPhonon 1.3, with our own scripts for the force constants", "known_error": "In our tests near 300 K, some in PBEsol, crystals that were too anharmonic for this method or had imaginary modes came out at 0.3 to 4 times the measured value."}, "notes": ["An element's sites are numbered in the order in which the structure lists them.", "Wavevectors q are in the reciprocal axes of the conventional cell.", "The remaining notes are on the crystal's structure and ground state.", "The gap in r²SCAN is typically 20 to 30% too narrow, by our tests."], "caution": "Some of these results are doubtful; see the notes after them.", "values": {"conductivity_W_per_m_K": null}, "structure": {"cell": {"a": 6.834, "b": 15.364, "c": 10.167}, "sites": [["Ca", "4c", 0.0482, 0.25, 0.1896], ["Ca", "8d", 0.1366, 0.5867, 0.5678], ["Ca", "8d", 0.144, 0.5963, 0.1589], ["Si", "8d", 0.1534, 0.5747, 0.8668], ["S", "4c", 0.0183, 0.25, 0.587], ["O", "4c", 0.2334, 0.25, 0.6015], ["O", "4c", 0.4556, 0.25, 0.0528], ["O", "8d", 0.0322, 0.1098, 0.0451], ["O", "8d", 0.0625, 0.6704, 0.3516], ["O", "8d", 0.1112, 0.0085, 0.7695], ["O", "8d", 0.1812, 0.0503, 0.4764], ["O", "8d", 0.2144, 0.6543, 0.7691]], "relaxed_in": "r²SCAN", "starting_structure": "a measured one from the Crystallography Open Database"}, "ground_state": {"method": "r²SCAN", "program": "dft", "energy_above_hull_meV_per_atom": 2, "magnetic_order": "none"}, "notes_on_the_results": {"notes": ["The conductivity isn't settled, since the calculation gives its phonons a mean width of 10.2% of their frequencies, which is too wide for the method, whose limit is 8%. That width may be the method's error, since the crystal has stiff bonds, with phonons up to 1186 cm⁻¹, and where such bonds swing, as in a molecular ion, this method can overstate four-phonon scattering. Without four-phonon scattering, whose calculated rates are unsure once they are so high, the mean width would be 4.9%. The fitted force constants give no imaginary phonon.", "The solution itself came to 1.06 W/(m K), as a mean over directions. That and the figures below may be far off, and count as no values. In our tests, crystals that were too anharmonic mostly came out at 0.4 to 0.9 times their measured conductivities, but CuI at 4 times. The force constants were fitted to the forces in 36 randomly displaced supercells, with Born charges found by perturbation theory with r²SCAN.", "By direction, the solution came to 1.10 W/(m K) along a, 1.03 along b and 1.04 along c.", "The heat capacity is 2.76 MJ/(m³ K). In displacements as large as classical thermal motion's, the cubic forces are 20% of the harmonic ones. The strongest bonds set that figure, which says little of a loosely held atom. Over all the modes, most of which carry little heat, the phonons' widths are on average 10.2% of their frequencies, and would be 4.9% without four-phonon scattering. Four-phonon collisions make 33% of the scattering of those that carry the heat.", "Half of the heat is carried by phonons below 91 cm⁻¹, and nine tenths below 523, in a spectrum that reaches 1186 and whose widest gap runs from 651 to 828. Half is carried by free paths of over 0.90 nm, in modes that hold 1.5% of the heat capacity. Half is carried by phonons that are faster than 2.0 km/s, and half by those that live longer than 0.51 ps. These medians follow whichever modes still carry the heat, so more scattering can raise them.", "By frequency, in steps of 100 cm⁻¹ from zero, the shares of the heat are 56, 11, 9, 9, 3, 3, 0, 0, 2 and 6%, with 1% above 1000. By branch, counted from the lowest at each wavevector, the first 6 carry 17, 6, 6, 6, 4 and 4%, and the other 234 together 57%.", "These are the 8 modes with the largest shares of the heat on this mesh of 45 wavevectors, each with its number of equivalent wavevectors, its frequency, speed and lifetime, and their joint share: branch 1 at q = (0, 1/3, 0), ×2, 27 cm⁻¹, 3.7 km/s, 8.4 ps, 11.0%; branch 1 at q = (1/5, 0, 0), ×2, 33 cm⁻¹, 3.3 km/s, 3.8 ps, 5.8%; branch 4 at q = (0, 0, 1/3), ×2, 45 cm⁻¹, 3.9 km/s, 1.4 ps, 3.6%; branch 2 at q = (1/5, 1/3, 0), ×4, 38 cm⁻¹, 2.6 km/s, 2.0 ps, 3.1%; branch 6 at q = (1/5, 1/3, 0), ×4, 66 cm⁻¹, 3.4 km/s, 1.6 ps, 2.9%; branch 12 at q = (0, 1/3, 1/3), ×4, 91 cm⁻¹, 3.9 km/s, 0.63 ps, 2.5%; branch 3 at q = (1/5, 1/3, 1/3), ×8, 53 cm⁻¹, 2.3 km/s, 0.95 ps, 2.1%; branch 3 at q = (1/5, 0, 0), ×2, 37 cm⁻¹, 3.7 km/s, 1.0 ps, 1.9%. The modes nearest Γ also stand for the longer waves that the mesh misses, so their shares, and those of the lowest frequencies, depend on the mesh. The four-phonon rates are sampled at random, so the lifetime and share of a mode that is scattered mostly that way can be far off.", "It would be 24% higher without four-phonon scattering, 1% higher with one isotope of each element, and the same by relaxation times, which treat every collision as resisting the flow. Tunnelling between modes gives 77% of it, or 0.82 W/(m K), which is left out of the shares of the heat above. Our own correction for the longest sound waves, which phono3py's mesh samples poorly, gives 3% of the conductivity. In grains of 100 nm, whose walls scatter every phonon, it is 1.04 W/(m K), or 98% as much. That includes 0.82 W/(m K) of tunnelling, which was calculated again with the walls' scattering added to the modes' widths. Of the heat in those grains, tunnelling aside, half is carried below 91 cm⁻¹ and nine tenths below 540, and the lowest three branches carry 26%. With tunnelling, the conductivity within such a grain is 1.09 W/(m K) along a, 1.01 along b and 1.03 along c. Tunnelling isn't calculated again for the mean values without four-phonon scattering and with one isotope of each element, but is held at 0.82 W/(m K).", "By the fitted force constants, the lowest optical mode at Γ is 28 cm⁻¹, with 72% of its kinetic energy on O (42% on O4 and 25% on O1) and 21% on S; and the lowest mode of the waves that double the cell, at q = (0, 1/2, 0), is 35 cm⁻¹, with 72% of its kinetic energy on O (40% on O4 and 28% on O1) and 20% on S. Under 40 cm⁻¹ the fit can be off by tens of cm⁻¹, and can hide a weak instability. A mode can be low because its atoms are heavy, so these shares needn't show which atom is held most loosely.", "At 600 K its phonons are strongly damped. Heat then also shifts their frequencies, which is left out, and can change the value by a third or more. The widths and the four-phonon share may be too high, and the conductivity too low, since the crystal has stiff bonds, with phonons up to 1186 cm⁻¹, and where such bonds swing, as in a molecular ion, this method can overstate four-phonon scattering.", "A separate calculation of its harmonic spectrum, by frozen waves, found no imaginary mode at its own wavevectors."]}, "run_times": {"this_property": ["Drawing of randomly displaced supercells: 13 s on 4 vCPUs (Intel Xeon).", "r²SCAN single point, 25 runs: from 40 s to 5.4 min (both of those: 240 atoms, 1 k-point) on 4 vCPUs, summing to 54 min.", "r²SCAN single point, 13 runs: from 17 s (240 atoms, 1 k-point) to 4.2 min (400 atoms, 2 k-points) on 16 vCPUs, summing to 14 min.", "r²SCAN single point, 2 runs: 3 s (320 atoms, 1 k-point) and 4 s (400 atoms, 2 k-points) on one H100 GPU.", "r²SCAN DFPT permittivity and Born charges with their ground state (80 atoms, 12 k-points, further k-points of its own for the field's response): 5 s on one H100 GPU.", "phono3py and FourPhonon, phonon Boltzmann transport with three-phonon scattering and randomly sampled four-phonon processes, after a fit of force constants to given forces (80 atoms, 45 three-phonon q-points): 26 min on 16 vCPUs (Intel Xeon).", "Together these used 14 vCPU-hours and 13 s of an H100."]}}